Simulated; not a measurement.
{"formula": "CaBiIn2O6", "space_group": "R3", "property": "relaxed structure and formation energy", "method": {"name": "r²SCAN", "program": "dft", "known_error": "On oxides and halides in our tests, it missed measured formation enthalpies by 0.07 eV per atom and volumes by 1% on average. Its competing phases and elements may have used any of our builds. Put on one zero, their energies agreed within 0.13 meV per atom in nine of ten, but about one magnetic run in fifty ended in another state."}, "notes": ["A learned potential took the relaxation's first steps, and DFT finished it. No distortion of lower symmetry was looked for, except any that an order of spins or orbitals brings, so the crystal may be unstable against one.", "The values with spin–orbit coupling rest on a further run, with no atom moved and the spins started along c. All the others leave it out. In our tests on four compounds of Pb, formation energies lay 0.12 eV per atom below measured enthalpies on average without the coupling, and 0.03 below with it.", "The hull is built from a list of measured and predicted phases of these elements, in the same method. Most of those were relaxed by a learned potential and then loosely by DFT, which in a few left the potential's cell as it was.", "Without spin–orbit coupling, which lowers free atoms of Tl, Pb, Bi and Po, the cohesive energy is too high.", "A label such as In1 counts that element's sites, in the structure's order.", "Our list of phases has no other structure of this formula, so none was compared.", "Its gap is called direct or indirect in the zone of the magnetic cell, which is twice as large as the crystal's primitive cell and folds its bands.", "The gap of an oxide of Zn, Cd, In or tetravalent Sn in r²SCAN is often half the real one.", "r²SCAN can choose the wrong magnetic order, or give one to a crystal that really has none."], "caution": "Some of these results are doubtful; see the notes after them.", "structure": {"cell": {"a": 5.694, "c": 14.73}, "sites": [["Ca", "3a", 0, 0, 0], ["Bi", "3a", 0, 0, 0.492], ["In", "3a", 0, 0, 0.2783], ["In", "3a", 0, 0, 0.7794], ["O", "9b", 0.0255, 0.3089, 0.8797], ["O", "9b", 0.0328, 0.7347, 0.3848]], "relaxed_in": "r²SCAN", "before_relaxation": {"source": "a calculated one from the Alexandria database", "space_group": "R3", "cell": {"a": 5.755, "c": 15.004}, "sites": [["Ca", "3a", 0, 0, 0], ["Bi", "3a", 0, 0, 0.4916], ["In", "3a", 0, 0, 0.279], ["In", "3a", 0, 0, 0.7806], ["O", "9b", 0.0217, 0.3075, 0.8814], ["O", "9b", 0.0308, 0.7321, 0.3858]]}}, "values": {"formation_energy_eV_per_atom": -1.878, "energy_above_hull_meV_per_atom": 61, "cohesive_energy_eV_per_atom": 4.5, "band_gap_eV": 0.18, "gap_is_direct": false, "least_direct_gap_eV": 0.56, "density_g_per_cm3": 6.92, "volume_Å3_per_atom": 13.78, "magnetic_order": "antiferromagnetic", "kind_of_order_is_decided_in_this_method": true, "net_moment_μB_per_formula_unit": 0.0, "formation_energy_with_spin_orbit_eV_per_atom": -1.829, "band_gap_with_spin_orbit_eV": 0.17, "dimensions_of_bonding": 3, "is_polar": true, "nearest_neighbours_Å": {"In–O": 2.13, "Bi–O": 2.26, "Ca–O": 2.32}, "neighbours": {"Ca": "6 O (3 at 2.32 and 3 at 2.45 Å) [CaO₆ octahedron, angles 73 to 110°]", "Bi": "6 O at 2.26 Å [BiO₆ octahedron, angles 76 to 108°]", "In1": "6 O (3 at 2.14 and 3 at 2.25 Å) [InO₆ octahedron, angles 77 to 101°]", "In2": "6 O (3 at 2.13 and 3 at 2.25 Å) [InO₆ octahedron, angles 81 to 103°]", "O1": "2 In at 2.14 and 2.25 Å, 1 Bi at 2.26 Å and 1 Ca at 2.45 Å", "O2": "2 In at 2.13 and 2.25 Å, 1 Bi at 2.26 Å and 1 Ca at 2.32 Å"}, "shortest_distances_of_other_pairs_Å": {"Bi–In": 3.15, "Ca–In": 3.25}, "lowest_mixture_of_other_formulas": [{"formula": "Ca2BiInO6", "space_group": "P2_1/c", "share_of_atoms": 0.5, "formation_energy_eV_per_atom": -2.169, "structure_is_from": "Alexandria"}, {"formula": "In2O3", "space_group": "Ia-3", "share_of_atoms": 0.375, "formation_energy_eV_per_atom": -1.851, "structure_is_from": "the Materials Project"}, {"formula": "Bi2O3", "space_group": "P2_1/c", "share_of_atoms": 0.125, "formation_energy_eV_per_atom": -1.284, "structure_is_from": "the Materials Project"}], "energy_above_that_mixture_meV_per_atom": 61}, "notes_on_the_results": {"notes": ["Through its 6 O, Ca shares a face with 1 In, edges with 3 In, and corners with 6 Bi and 3 In. Through its 6 O, Bi shares a face with 1 In, edges with 3 In, and corners with 6 Ca and 3 In. Through its 6 O, In1 shares a face with 1 Bi, edges with 3 Ca, and corners with 3 Bi and 6 In (In–O–In 138 to 139°). Through its 6 O, In2 shares a face with 1 Ca, edges with 3 Bi, and corners with 3 Ca and 6 In (In–O–In 138 to 139°).", "The formation energy is relative to fcc Ca, rhombohedral Bi, tetragonal In and O₂ molecules.", "Spin–orbit coupling changes the gap by at most a third, and on average narrows the direct gaps by under a third of the least one, so the bands are taken not to be inverted by it.", "By the formula's charges, its Bi has a partly filled s shell, so in the real crystal those ions may split into two valences, and have no moments. In our tests the lowest forms of BaBiO₃, SrBiO₃ and BiO₂ had two Bi sites and no moments."]}, "run_times": {"relaxation_and_ground_state": ["The learned potential PET-MAD, first guess at the structure, which DFT may not use (10 atoms): 9 s on 4 vCPUs (AMD EPYC).", "r²SCAN single point, 5 runs: from 14 s (10 atoms, 5×5×5 k-mesh, light settings) to 28 s (20 atoms, 64 k-points, spin-polarised, light settings) on 4 vCPUs (Intel Xeon), summing to 1.7 min.", "r²SCAN single point, 7 runs (spin-polarised): from 13 s (10 atoms, 5×5×5 k-mesh, light settings) to 39 s (20 atoms, 392 k-points) on 16 vCPUs (Intel Xeon), summing to 2.7 min.", "r²SCAN relaxation (10 atoms, 7×7×7 k-mesh, spin-polarised, 5 steps): 18 s on 16 vCPUs (Intel Xeon).", "r²SCAN single point with band energies, 4 runs (20 atoms, spin-polarised): from 11 s (49 k-points, bands at 9 k-points) to 1.8 min (392 k-points, bands at 98 k-points) on 16 vCPUs (Intel Xeon), summing to 4.0 min.", "r²SCAN+SOC single point with band energies, 2 runs (20 atoms, 49 k-points): 50 s (with a search for the band edges over many further k-points) and 56 s (bands at 9 k-points) on 16 vCPUs (Intel Xeon).", "Together these used 2.5 vCPU-hours."]}}